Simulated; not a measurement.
{"defect": "interstitial O", "place": "1.2 Å from the electrode's outer plane at interface 1", "stack": "amorphous SiO₂ between W(110) electrodes with 1.8 more O per nm²", "series": ["Interstitial O, in a stack of amorphous SiO₂ between W(110) electrodes with 1.8 more O per nm², by its depth", "Interstitial O at the interface, for amorphous SiO₂ between electrodes, by the electrode", "Interstitials at interface 1, in a stack of amorphous SiO₂ between W(110) electrodes with 1.8 more O per nm², by the element"], "model": "The clean cell has 210 atoms and an area of 114 Å², with sides of 10.4 and 11.0 Å. It repeats the electrode and the oxide with no vacuum, so it's a shorted capacitor with two interfaces, whose outer planes of metal are 19.6 Å apart. The electrode is 5 atomic planes of bcc W(110). It has r²SCAN's lattice. The oxide has 2 O atoms beyond its formula for each interface. The learned potential PET-MAD melted the oxide and cooled it over 19 ps to its bulk's density, with springs that kept the electrode whole, the silica fully bonded and the layers from mixing. r²SCAN took the lowest of 2 such stacks, tried 28 local disturbances on it (none of the last round lowered it by over 0.06 eV), and relaxed its atoms and period. It is one model, and a real interface has many structures. A barrier comes from a straight line through the oxide's inner potentials, extended towards the metal, though in a glass they can bend. ", "method": "Plane-wave PAW DFT, with waves that fade out about a cutoff of 510 eV and end at 561, a shifted 2×2×1 k-mesh and 0.2 eV of Gaussian smearing, extrapolated to none. The meta-GGA r²SCAN relaxed all the atoms. The screened hybrid HSE06, the meta-GGA LAK and the GGA PBEsol are single points on its structures. Each functional's last run had a search for lower electronic states, and a free spin unless a note says otherwise. A hybrid gives the oxide the widest gap of these, and is the least suited to the metal. The learned potential PET-MAD tried it in 14 voids of this region, and relaxed 29 more starts around the best. r²SCAN relaxed 5 of the resulting forms. Before r²SCAN's lowest form was chosen, another learned potential relaxed 64 distortions of the best so far, and r²SCAN relaxed 3 of the new forms that it gave. The lattice is the clean stack's. Every formation energy includes r²SCAN's step to a 4×4×1 mesh, which is −0.03 eV. The oxide's band edges are its bulk's in the same functional, lined up by the potential at its inner atoms. A glass's lie in the tails of its bands. The cell is neutral, so any charge on the defect comes from the electrodes, whose Fermi level sets it. Every value is for this cell's 8.8 × 10¹³ defects per cm², with no correction to a lone defect. Inside the oxide that density favours smaller charges, lowers a positive defect's levels and raises a negative one's. No value has vibrations or temperature.", "known_errors": "Against 10 measured barriers for electrons, in stacks with stoichiometric interfaces, HSE06 was 1.34 eV off on average (42% of their size), mostly too low. That failed our check, as it did no better between like cases than predicting no change. Against 8 measured barriers for electrons, in stacks with oxidised interfaces, HSE06 was 0.80 eV off on average (25% of their size), mostly too low. That failed our check, as it did no better between like cases than predicting no change. A defect's shift of the barrier had the measured sign in 9 of 9 cases in HSE06, as a median over sites, though 7 of those medians were under 0.1 eV. No formation energy or size of a shift was checked. Where this model's barriers differ from a real gate's, a defect inside the oxide can take another charge there, and its energy differs by about its charge times that. In r²SCAN, doubling the cell's area (at one k-point) lowered the formation energies of charged defects inside the oxide by 0.07 to 0.21 eV in HfO₂ (four cases, averaging 3.5% of their mean size) and by 0.4 to 0.5 eV in SiO₂ (three, 23%). It moved two in amorphous Al₂O₃ by −0.1 and +0.7 eV, the second of which had rebuilt the small cell's glass, and two at an interface by up to 0.06 eV. A harder search, from other random starts, agreed within 0.02 eV in 22 of 23 sampled cases, and lowered one O vacancy in a glass by 1.4 eV (23%). Both used only PET-MAD. Further starts from another learned potential lowered 5 of 50 cases by over 0.1 eV, by a median of 0.4 eV (19%) and up to 4.8, and the method says whether this case had those. No search annealed, so a lower form can still be missed, above all in a glass.", "notes": ["In LAK the program warned that some Bader basins are unstable, as they can be in a metal, so those atoms' charges are less sure."], "conventions": "A formation energy exchanges atoms with O₂ molecules. Edges and peaks count from the Fermi level, and the near atoms' places from the defect, with z rising through the oxide from interface 1 to 2. The barrier runs from the Fermi level to the oxide's conduction edge. The bands' shift fades towards a far electrode because the two are shorted. The barrier's shift follows that of the bands back to the nearer interface, and a positive one raises the electrode's effective work function. A peak is one in the density of Kohn–Sham states on the oxide's atoms near the defect, between −5 and +2.8 eV, and isn't a charge transition level. An orbital of both spins that lay wholly on those atoms would count as two states.", "formation_energy_eV": {"HSE06": -4.01, "LAK": -4.12, "r²SCAN": -4.24, "PBEsol": -4.22}, "electron_barrier_of_the_clean_interface_eV": {"HSE06": 2.82, "LAK": 2.27, "r²SCAN": 2.51, "PBEsol": 2.14}, "shift_of_that_barrier_eV": {"HSE06": 0.09, "LAK": 0.09, "r²SCAN": 0.08, "PBEsol": 0.07}, "agreement_of_the_functionals": {"formation_energy": "the same sign in all, with a spread of 0.23 eV, or 6% of its mean size", "shift_of_the_barrier": "the same sign in all, with a spread of 0.02 eV, or 24% of its mean size"}, "relaxed_structure": {"r²SCAN": {"bonds_angstrom": {"O211": {"W75": 1.99, "W74": 2.1, "W79": 2.14}}, "largest_move_of_a_host_atom_angstrom": {"within 5 Å": 0.13, "beyond": 0.13}, "near_atoms_angstrom": {"O211": [0.0, 0.0, 0.0], "W75": [-1.0, 1.14, -1.3], "W74": [1.7, 0.39, -1.16], "W79": [-0.76, -1.64, -1.14], "O146": [0.31, -2.78, 0.28], "O95": [-2.31, -1.76, 0.4], "O108": [-0.65, -1.55, 2.44], "O120": [3.0, 0.42, 0.58], "Si107": [0.59, -2.41, 1.87], "Si197": [-2.15, -1.24, 1.96], "O92": [-2.45, 0.35, 2.04], "O83": [1.96, -1.6, 1.99], "W78": [1.87, -2.38, -1.29], "O138": [1.22, 2.97, 0.98], "W62": [0.48, -0.59, -3.41], "W70": [1.45, 3.18, -0.95], "W72": [-3.38, -0.9, -1.24]}}}, "other_minima_without_the_electronic_search": {"r²SCAN": [{"eV_higher": 0.08, "bonded_to": "one Si and one W"}, {"eV_higher": 0.15, "bonded_to": "three W"}, {"eV_higher": 0.32, "bonded_to": "three W"}, {"eV_higher": 0.48, "bonded_to": "two W and one Si"}, {"eV_higher": 0.64, "bonded_to": "three W"}]}, "electrons": {"HSE06": {"oxide_edges_nearest_the_defect_in_the_clean_stack_eV": {"valence": -4.65, "conduction": 2.82}, "those_edges_as_the_layer_of_defects_shifts_them_eV": {"valence": -4.58, "conduction": 2.89}, "peaks_that_it_adds_in_that_gap": "none found", "bader_electrons_gained_by_the_electrode": -1.1, "bader_charges": {"O211": -1.19, "W75": 0.41, "W74": 0.65, "W79": 0.78}, "their_changes_from_the_clean_stack": {"W75": 0.42, "W74": 0.36, "W79": 0.34}, "spin_on_the_near_atoms_muB": 0.0, "shift_of_the_oxide's_bands_eV_by_distance_from_that_interface": {"4 Å": 0.07, "7 Å": 0.06, "10 Å": 0.04, "13 Å": 0.02, "16 Å": 0.01}}, "LAK": {"oxide_edges_nearest_the_defect_in_the_clean_stack_eV": {"valence": -3.95, "conduction": 2.27}, "those_edges_as_the_layer_of_defects_shifts_them_eV": {"valence": -3.88, "conduction": 2.34}, "peaks_that_it_adds_in_that_gap": "none found", "bader_electrons_gained_by_the_electrode": -1.13, "bader_charges": {"O211": -1.21, "W75": 0.42, "W74": 0.64, "W79": 0.77}, "their_changes_from_the_clean_stack": {"W75": 0.42, "W74": 0.36, "W79": 0.34}, "spin_on_the_near_atoms_muB": 0.0, "shift_of_the_oxide's_bands_eV_by_distance_from_that_interface": {"4 Å": 0.06, "7 Å": 0.06, "10 Å": 0.04, "13 Å": 0.02, "16 Å": 0.01}}, "r²SCAN": {"oxide_edges_nearest_the_defect_in_the_clean_stack_eV": {"valence": -3.85, "conduction": 2.51}, "those_edges_as_the_layer_of_defects_shifts_them_eV": {"valence": -3.79, "conduction": 2.57}, "peaks_that_it_adds_in_that_gap": "none found", "bader_electrons_gained_by_the_electrode": -1.08, "bader_charges": {"O211": -1.17, "W75": 0.4, "W74": 0.63, "W79": 0.77}, "their_changes_from_the_clean_stack": {"W75": 0.42, "W74": 0.35, "W79": 0.34}, "spin_on_the_near_atoms_muB": 0.0, "shift_of_the_oxide's_bands_eV_by_distance_from_that_interface": {"4 Å": 0.06, "7 Å": 0.06, "10 Å": 0.04, "13 Å": 0.02, "16 Å": 0.01}}, "PBEsol": {"oxide_edges_nearest_the_defect_in_the_clean_stack_eV": {"valence": -3.49, "conduction": 2.14}, "those_edges_as_the_layer_of_defects_shifts_them_eV": {"valence": -3.44, "conduction": 2.19}, "peaks_that_it_adds_in_that_gap": "none found", "bader_electrons_gained_by_the_electrode": -1.03, "bader_charges": {"O211": -1.11, "W75": 0.39, "W74": 0.61, "W79": 0.75}, "their_changes_from_the_clean_stack": {"W75": 0.41, "W74": 0.34, "W79": 0.32}, "spin_on_the_near_atoms_muB": 0.0, "shift_of_the_oxide's_bands_eV_by_distance_from_that_interface": {"4 Å": 0.05, "7 Å": 0.05, "10 Å": 0.03, "13 Å": 0.02, "16 Å": 0.01}}}, "run_times": ["survey of an interstitial's places with the learned potential PET-MAD (211 atoms): 94 s on 16 vCPUs (Intel Xeon).", "search of the defect's forms with the learned potential PET-MAD (211 atoms): 202 s on 16 vCPUs (Intel Xeon).", "relaxation with r²SCAN, 9 runs (210 to 211 atoms): 64 to 504 s each on 16 vCPUs (AMD EPYC, Intel Xeon).", "single point with r²SCAN, 4 runs (210 to 211 atoms): 213 to 569 s each on 32 vCPUs (AMD EPYC, Intel Xeon).", "relaxations with a learned potential, and not DFT (211 atoms): 12 s on one shared H100.", "single point with HSE06, 2 runs (210 to 211 atoms): 126 to 160 s each on one H200.", "single point with LAK, 2 runs (210 to 211 atoms): 445 to 734 s each on 32 vCPUs (AMD EPYC).", "single point with PBEsol, 2 runs (210 to 211 atoms): 182 to 289 s each on 32 vCPUs (AMD EPYC)."]}